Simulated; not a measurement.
{"formula": "CaAu2Si2", "space_group": "I4/mmm", "property": "electric field gradients and quadrupole couplings", "method": {"name": "r²SCAN", "program": "dft", "known_error": "These runs use's own PAW data, which differ from the ground state's."}, "notes": ["The gradients are for atoms at rest. Vzz is the tensor's principal value of largest size. A coupling is the size of eQVzz/h, for the isotope's tabulated quadrupole moment Q (Stone, IAEA, INDC(NDS)-0833, 2021).", "Spin–orbit coupling is left out, which can move the gradients at and beside Au. In our tests it moved some heavy elements' by next to nothing, and Bi's in Bi₂Se₃ by over half."], "caution": "Some of these results are doubtful; see the notes after them.", "structure": {"cell": {"a": 4.339, "c": 10.019}, "sites": [["Ca", "2a", 0, 0, 0], ["Au", "4d", 0, 0.5, 0.25], ["Si", "4e", 0, 0, 0.3846]], "relaxed_in": "r²SCAN", "starting_structure": "a calculated one from the Materials Project"}, "values": {"sites": {"Ca": {"Vzz_1e21_V_per_m2": -0.02}, "Au": {"Vzz_1e21_V_per_m2": -6.62, "asymmetry": 0.0, "Vzz_axis": "along c", "isotope": "197Au", "quadrupole_coupling_size_MHz": 87.6, "highest_NQR_line_MHz": 43.8}, "Si": {"Vzz_1e21_V_per_m2": -0.69, "asymmetry": 0.0}}}, "ground_state": {"method": "r²SCAN", "program": "dft", "energy_above_hull_meV_per_atom": 0, "magnetic_order": "none"}, "notes_on_the_results": {"notes": ["By Löwdin's projections in the DFT code, Au's d orbitals hold 9.60 electrons, and dxy + dx²−y² − (dxz + dyz)/2 − dz² is +0.02, with z along the axis of Vzz. These counts move charge from anions to cations, so they compare only between sites with like neighbours, and to about 0.03 electron. A positive imbalance makes Vzz more positive, but uneven p orbitals, which aren't counted, often outweigh it.", "The gradient at Au is less sure than the known error says. Those of linear gold(I) were 11 to 38% too small, and those of square-planar gold(III) up to 1.9 mm/s off, most of all where the measured one is near zero.", "At Ca and Si, a coarser mesh of k-points may change the gradient by up to a quarter, or by 0.04 × 10²¹ V/m² where it is small.", "At Ca the asymmetry comes out as 0.00, and 43Ca's coupling and highest NQR line as 0.019 and 0.004 MHz. Only Vzz is given as a value, and it shows only that the gradient is near zero, since in a metal so small a one may be mostly the k-mesh's noise."]}, "run_times": {"this_property": ["r²SCAN single point with electric field gradients (5 atoms, 4,096 k-points): 38 s on 4 vCPUs (Intel Xeon).", "r²SCAN single point with electric field gradients on a coarser k-mesh as a check (5 atoms, 2,025 k-points): 36 s on 4 vCPUs (Intel Xeon).", "r²SCAN single point (5 atoms, 972 k-points): 5 s on 4 vCPUs (AMD EPYC).", "Together these used 5.3 vCPU-minutes."]}}